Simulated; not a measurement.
{"formula": "Rb2NaPuCl6", "space_group": "P2_1/c", "property": "magnetic ordering temperature, exchange couplings and magnons", "method": {"name": "r²SCAN+U (U = 1 eV on Pu) fit to collinear orders' energies, with a classical Monte Carlo", "program": "The DFT code and UppASD 6.0.2", "known_error": "Our tests had too few crystals with such spins to give its error."}, "notes": ["These values belong to the calculated collinear order, which may well not be the real one, and another order would have others.", "The couplings are from the energies of collinear orders, with the relaxed crystal held. 13 runs were made, in cells of up to 40 atoms. The k-meshes have 9 to 18 points.", "The Curie–Weiss temperature is much rougher than an ordering temperature, and can have the wrong sign where couplings compete.", "With the same couplings, quantum spins S would have mean-field and Curie–Weiss temperatures (S + 1)/S times as large as these classical ones.", "With a U the couplings and magnons may still be too strong. Classical spins order too low, which can hide that in the temperature.", "The remaining notes are on the crystal's structure and ground state.", "With spin–orbit coupling a gap in r²SCAN+U is usually too narrow, so it needn't be nearer the real one than the gap without.", "r²SCAN+U can choose the wrong magnetic order, or give one to a crystal that really has none."], "caution": "Some of these results are doubtful; see the notes after them.", "values": {"curie_temperature_K": null}, "structure": {"cell": {"a": 7.45, "b": 7.747, "c": 12.971, "beta": 124.54}, "sites": [["Rb", "4e", 0.2319, 0.0602, 0.7492], ["Na", "2a", 0, 0, 0], ["Pu", "2d", 0.5, 0, 0.5], ["Cl", "4e", 0.1648, 0.1997, 0.4593], ["Cl", "4e", 0.2606, 0.7071, 0.4594], ["Cl", "4e", 0.3312, 0.0174, 0.252]], "relaxed_in": "r²SCAN+U (U = 1 eV on Pu)", "starting_structure": "a calculated one from the Alexandria database"}, "ground_state": {"method": "r²SCAN+U", "program": "dft", "energy_above_hull_meV_per_atom": 15, "magnetic_order": "ferromagnetic", "kind_of_order_is_decided_in_this_method": false}, "notes_on_the_results": {"notes": ["Because of the f moments of Pu, none of the figures below is given as a value.", "They are fitted to E = −Σ J e·e over pairs of unit vectors, so a positive J favours parallel spins. There are 4 couplings, out to 7.7 Å, which take in those of longer bonds. The fit misses the energies by 0.00 meV per spin, where those energies span 0.10 meV per spin. The spins are Pu 5.0 μB, by the orders' net moments. Spin–orbit coupling is left out, and the functional describes the f moments of Pu badly, so what follows may be far from the truth.", "The chief couplings in meV, each with the first atom's number of such neighbours: Pu–Pu 0.00 (2 at 7.45 Å), +0.01 (4 at 7.55 Å), +0.01 (4 at 7.60 Å), +0.01 (2 at 7.75 Å).", "All of one atom's couplings add up to: Pu +0.10 meV.", "In the model this order is stable against every small turn, so no spiral, canting or other order lies lower.", "In a classical Monte Carlo (UppASD) it orders at 0.30 K, against 0.39 K in mean field. The Curie–Weiss temperature is +0.39 K for these classical spins.", "Magnons, by UppASD's linear spin-wave theory without anisotropy: their band is 0.08 meV wide, and the stiffness D of ħω = Dq² is 0.35 meV Å², the geometric mean of three principal values that run from 0.19 to 0.54. That is an exchange stiffness A of 0.00 pJ/m.", "The remaining notes are on the crystal's structure and ground state.", "The ground state's moments on plutonium are the spins alone, without the orbital moments that spin–orbit coupling brings. The real moments on plutonium, and their order, may be quite different, or they may vanish.", "The magnetic order is undecided, since the lowest states are too close to rank with confidence. The spins lie 7.4 Å or more apart and hardly couple, so they would be paramagnetic at all but the lowest temperatures."]}, "run_times": {"this_property": ["r²SCAN+U single point, 12 runs (spin-polarised): from 16 s (20 atoms, 18 k-points) to 2.9 min (40 atoms, 12 k-points) on 16 vCPUs, summing to 17 min.", "r²SCAN+U single point (20 atoms, 18 k-points, spin-polarised): 2.9 min on 4 vCPUs (Intel Xeon).", "UppASD, classical Heisenberg Monte Carlo temperature scan with the model's ground state and spin waves (2 spins and 12 couplings per cell, supercells of some thousands of spins): 39 s on 16 vCPUs (AMD EPYC).", "Together these used 4.8 vCPU-hours."]}}